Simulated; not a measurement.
{"formula": "Mg8PtCu2", "space_group": "C2/m", "property": "relaxed structure and formation energy", "method": {"name": "r²SCAN", "program": "dft", "known_error": "On alloys and other crystals with few anions or none in our tests, it missed measured formation enthalpies by 0.05 eV per atom and volumes by 1.5% on average. Its competing phases and elements may have used any of our builds. Put on one zero, their energies agreed within 0.13 meV per atom in nine of ten, but about one magnetic run in fifty ended in another state."}, "notes": ["A learned potential took the relaxation's first steps, and DFT finished it. No distortion of lower symmetry was looked for, except any that an order of spins or orbitals brings, so the crystal may be unstable against one.", "The values with spin–orbit coupling rest on a further run, with no atom moved. All the others leave it out.", "The hull is built from a list of measured and predicted phases of these elements, in the same method. Most of those were relaxed by a learned potential and then loosely by DFT, which in a few left the potential's cell as it was.", "In our tests the cohesive energies of 22 transition metals missed by 0.4 eV per atom on average, and a compound carries its elements' errors in proportion.", "The states at the Fermi level are averaged over about 0.1 eV.", "A label such as Mg1 counts that element's sites, in the structure's order.", "The formation energy is relative to hcp Mg, fcc Pt and fcc Cu.", "Our list of phases has no other structure of this formula, so none was compared."], "values": {"formation_energy_eV_per_atom": -0.217, "energy_above_hull_meV_per_atom": 60, "cohesive_energy_eV_per_atom": 2.69, "band_gap_eV": 0.0, "states_at_fermi_level_per_eV_per_atom": 0.32, "unenhanced_sommerfeld_coefficient_mJ_per_K2_per_mol_of_atoms": 0.76, "density_g_per_cm3": 4.23, "volume_Å3_per_atom": 18.42, "magnetic_order": "none", "formation_energy_with_spin_orbit_eV_per_atom": -0.21, "band_gap_with_spin_orbit_eV": 0.0, "states_at_fermi_level_with_spin_orbit_per_eV_per_atom": 0.33, "dimensions_of_bonding": 3, "is_polar": false, "nearest_neighbours_Å": {"Mg–Cu": 2.66, "Mg–Pt": 2.69}, "neighbours": {"Mg1": "1 Pt at 2.69 Å, 2 Cu at 2.72 Å and 7 Mg (6 at 2.95 to 3.01 and 1 at 3.44 Å)", "Mg2": "3 Cu (1 at 2.66 and 2 at 2.88 Å), 1 Pt at 2.70 Å and 8 Mg at 2.97 to 3.22 Å [distorted cuboctahedron]", "Mg3": "3 Cu (1 at 2.67 and 2 at 2.93 Å) and 8 Mg at 2.98 to 3.17 Å", "Mg4": "1 Cu at 2.69 Å, 2 Pt at 2.77 Å and 8 Mg at 2.95 to 3.40 Å [1 more Cu at 3.35 Å]", "Pt": "8 Mg (2 at 2.69, 2 at 2.70 and 4 at 2.77 Å) [distorted cube]", "Cu": "9 Mg at 2.66 to 2.93 Å"}, "lowest_mixture_of_other_formulas": [{"formula": "Mg2Cu", "space_group": "Fddd", "share_of_atoms": 0.545, "formation_energy_eV_per_atom": -0.095, "structure_is_from": "the Materials Project"}, {"formula": "Mg3Pt", "space_group": "P6_3cm", "share_of_atoms": 0.364, "formation_energy_eV_per_atom": -0.62, "structure_is_from": "the Materials Project"}, {"formula": "Mg", "share_of_atoms": 0.091}], "energy_above_that_mixture_meV_per_atom": 60}, "structure": {"cell": {"a": 15.045, "b": 4.504, "c": 6.478, "beta": 112.61}, "sites": [["Mg", "4i", 0.1028, 0, 0.4431], ["Mg", "4i", 0.1673, 0, 0.9382], ["Mg", "4i", 0.3134, 0, 0.7318], ["Mg", "4i", 0.4757, 0, 0.2211], ["Pt", "2a", 0, 0, 0], ["Cu", "4i", 0.3187, 0, 0.3238]], "relaxed_in": "r²SCAN", "before_relaxation": {"source": "a calculated one from the Alexandria database", "space_group": "C2/m", "cell": {"a": 15.08, "b": 4.513, "c": 6.603, "beta": 113}, "sites": [["Mg", "4i", 0.102, 0, 0.4433], ["Mg", "4i", 0.1682, 0, 0.9368], ["Mg", "4i", 0.3149, 0, 0.7333], ["Mg", "4i", 0.4751, 0, 0.2205], ["Pt", "2a", 0, 0, 0], ["Cu", "4i", 0.3183, 0, 0.3269]]}}, "notes_on_the_results": {"notes": ["No moments survive from a start with parallel spins."]}, "run_times": {"relaxation_and_ground_state": ["The learned potential PET-MAD, first guess at the structure, which DFT may not use (11 atoms): 15 s on 4 vCPUs (AMD EPYC).", "r²SCAN single point, 2 runs (11 atoms): 11 s (160 k-points, light settings) and 17 s (48 k-points, spin-polarised) on 4 vCPUs (AMD EPYC).", "r²SCAN single point, 2 runs (11 atoms): 7 s (160 k-points, spin-polarised, light settings) and 8 s (480 k-points) on 16 vCPUs (AMD EPYC).", "r²SCAN relaxation, 2 runs (11 atoms): 12 s (192 k-points, 5 steps) and 14 s (480 k-points, 4 steps) on 16 vCPUs (AMD EPYC).", "r²SCAN single point with band energies (11 atoms, 243 k-points, bands at 296 k-points): 12 s on 16 vCPUs (AMD EPYC).", "r²SCAN single point with density of states (11 atoms, 135 k-points, 1,080-point k-mesh for the density of states): 11 s on 16 vCPUs (AMD EPYC).", "r²SCAN+SOC single point with density of states (11 atoms, 135 k-points, 1,080-point k-mesh for the density of states): 41 s on 16 vCPUs (AMD EPYC).", "Together these used 31 vCPU-minutes."]}}